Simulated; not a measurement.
{"formula": "C6H5O3PSn", "space_group": "Cc", "property": "one free layer's structure and bands, and the energy to peel it off the crystal", "method": {"name": "r²SCAN+rVV10, with HSE06 for the gap that is marked so", "program": "dft", "known_error": "In our tests its exfoliation energies lay within the wide scatter of measurements for three crystals and 35% under the one measurement for a fourth, the gaps of 11 monolayers were on average a fifth narrower than tunnelling spectra give on a substrate (which itself narrows them), and the ionisation energies of three dichalcogenides were within 0.15 eV of the usual values on a substrate, so that with the narrow gaps their affinities came out 0.4 to 0.6 eV too large, while wide-gap BN's ionisation energy was 1.5 eV too small. Those tests were all without HSE06."}, "notes": ["Here k is in the reciprocal vectors of the layer's cell.", "The layer's other figures leave out spin–orbit coupling.", "The shortest contact between the crystal's layers is H–H.", "The layer was relaxed with about 14 Å of vacuum between its images, keeping its symmetry, and wasn't tested for distortions or unstable vibrations. Its cell is converged to about 0.3% by its stress, with any steps made between relaxations in fixed cells.", "The space group and the ground state are the bulk crystal's, as are the sizes of the errors in the later notes, though their warnings about the method hold for the layer too.", "The remaining notes are on the crystal's structure and ground state.", "The gap in r²SCAN+rVV10 is typically 20 to 30% too narrow, by our tests."], "caution": "Some of these results are doubtful; see the notes after them.", "structure": {"free_layer": {"layer_group_in_its_standard_setting": "p11a", "cell": {"a": 4.757, "b": 6.823, "gamma": 106.26}, "columns": ["element", "x", "y", "height_Å"], "atoms": [["Sn", 0.0118, 0.9965, -1.303], ["Sn", 0.0118, 0.4965, 1.303], ["H", 0.7188, 0.5081, -6.279], ["H", 0.4666, 0.7801, -6.138], ["H", 0.7809, 0.318, -4.242], ["H", 0.274, 0.859, -3.965], ["H", 0.3301, 0.6664, -1.941], ["H", 0.3301, 0.1664, 1.941], ["H", 0.274, 0.359, 3.965], ["H", 0.7809, 0.8179, 4.242], ["H", 0.4666, 0.2801, 6.138], ["H", 0.7188, 0.0081, 6.279], ["C", 0.6339, 0.5431, -5.331], ["C", 0.4934, 0.696, -5.25], ["C", 0.6687, 0.4357, -4.191], ["C", 0.3856, 0.741, -4.029], ["C", 0.5619, 0.4807, -2.962], ["C", 0.4186, 0.6335, -2.889], ["C", 0.4186, 0.1335, 2.889], ["C", 0.5619, 0.9807, 2.962], ["C", 0.3856, 0.241, 4.029], ["C", 0.6687, 0.9357, 4.191], ["C", 0.4934, 0.1961, 5.25], ["C", 0.6339, 0.0431, 5.331], ["P", 0.619, 0.3505, -1.472], ["P", 0.619, 0.8505, 1.472], ["O", 0.7312, 0.1729, -1.939], ["O", 0.3263, 0.2741, -0.712], ["O", 0.8367, 0.5085, -0.614], ["O", 0.8367, 0.0086, 0.614], ["O", 0.3263, 0.7741, 0.712], ["O", 0.7312, 0.673, 1.939]], "relaxed_in": "r²SCAN+rVV10"}, "bulk_crystal": {"cell": {"a": 4.873, "b": 23.131, "c": 6.821, "beta": 107.19}, "sites": [["Sn", "4a", 0, 0.0594, 0], ["H", "4a", -0.1525, 0.2487, 0.6152], ["H", "4a", 0.1969, 0.4138, 0.8509], ["H", "4a", 0.163, 0.3329, 0.6089], ["H", "4a", 0.1314, 0.1757, 0.6238], ["H", "4a", 0.0923, 0.2568, 0.3762], ["C", "4a", -0.1275, 0.2833, 0.7262], ["C", "4a", 0.065, 0.3763, 0.8572], ["C", "4a", 0.0456, 0.3307, 0.721], ["C", "4a", 0.2475, 0.1745, 0.5107], ["C", "4a", 0.2268, 0.2196, 0.3731], ["C", "4a", 0.4119, 0.1257, 0.5011], ["P", "4a", 0.3857, 0.0628, 0.6486], ["O", "4a", 0.1711, 0.0235, 0.497], ["O", "4a", 0.1808, 0.4669, 0.2241], ["O", "4a", 0.2795, 0.084, 0.8256]], "relaxed_in": "r²SCAN+rVV10", "starting_structure": "a measured one from the Crystallography Open Database"}}, "values": {"exfoliation_energy_meV_per_Å2": 11.2, "exfoliation_energy_meV_per_atom": 11, "exfoliation_energy_without_relaxing_the_layer_meV_per_Å2": 13.6, "layer_band_gap_eV": 3.95, "layer_gap_is_direct": null, "layer_least_direct_gap_eV": 3.98, "layer_least_direct_gap_at": "a point near k = (0.02, 0.37)", "layer_band_gap_hse06_eV": 4.69, "layer_band_gap_with_spin_orbit_eV": 3.95, "layer_ionisation_energy_eV": 5.36, "layer_electron_affinity_eV": 1.4, "layer_magnetic_order": "none", "layer_thickness_between_outermost_nuclei_Å": 12.56, "layer_strain_when_freed_percent": {"least": -2.4, "greatest": 0.6}, "layer_spacing_in_the_crystal_Å": 11.57, "shortest_contact_between_layers_Å": 2.17}, "ground_state": {"method": "r²SCAN+rVV10", "program": "dft", "energy_above_hull_meV_per_atom": 118, "magnetic_order": "none"}, "notes_on_the_results": {"notes": ["The layer changes its shape when it's freed, with atoms moving by up to 0.8 Å.", "The layer's gap comes out indirect, with its valence top at a point near k = (0.07, 0.3) and its conduction bottom at k = (0, 0.5), but by under 0.1 eV, too little for the method to settle.", "In HSE06, by the DFT code, at the same positions and without spin–orbit coupling, the layer's gap is 4.69 eV, direct or nearly so. The crystal's gap in HSE06 is 4.58 eV.", "In the DFT code's r²SCAN+rVV10, the layer's gap is 3.95 eV with spin–orbit coupling and 3.95 eV without.", "The remaining notes are on the crystal's structure and ground state.", "The crystal's relaxation moved far from the starting structure."]}, "run_times": {"this_property": ["r²SCAN+rVV10 single point, 6 runs (32 atoms): from 12 s (12 k-points, cell with vacuum) to 18 s (20 k-points, cell with vacuum) on 16 vCPUs (AMD EPYC), summing to 93 s.", "r²SCAN+rVV10 relaxation in a fixed cell, 6 runs (32 atoms, 20 k-points, cell with vacuum): from 21 s (6 steps) to 42 s (8 steps) on 16 vCPUs (AMD EPYC), summing to 2.9 min.", "r²SCAN+rVV10 single point with band energies, 6 runs (32 atoms, 20 k-points, cell with vacuum): from 17 s (bands at 11 k-points) to 52 s (bands at 73 k-points) on 16 vCPUs (AMD EPYC), summing to 3.2 min.", "HSE06 single point with band energies (32 atoms, 10 k-points, bands at 3 k-points, cell with vacuum): 42 s on 32 vCPUs (AMD EPYC).", "HSE06 single point with band energies (32 atoms, 15 k-points, bands at 4 k-points): 39 s on 16 vCPUs (AMD EPYC).", "r²SCAN+rVV10+SOC single point with band energies (32 atoms, 12 k-points, bands at 17 k-points, cell with vacuum): 56 s on 16 vCPUs (AMD EPYC).", "Together these used 2.8 vCPU-hours."]}}